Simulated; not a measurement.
{"material": "amorphous B₅₇Ge₄₃ oxide", "family": "silicate glasses and oxynitrides", "design": {"base": "B", "second": "Ge", "second_percent": 43, "third": null, "third_percent": 0, "fourth": null, "fourth_percent": 0, "nitrogen": 0}, "nominal_atomic_percent": {"B": 20.99, "Ge": 15.84, "O": 63.17}, "method": "One cell of this glass, which learned potentials quenched from the melt and DFT then relaxed. One cell's values scatter about the glass's. Springs kept the hot anions from pairing. So fast a quench leaves more disorder than a real glass has, and the composition may really crystallise or unmix. VASP then calculated the cells in r²SCAN+rVV10 at one k-point, without spin. A cell counts as relaxed if no force is over 0.15 eV/Å. A learned potential proposes how the ions follow a strain or a field, and directions in which it slides are pinned. That can leave one cell's modulus a fifth too high. The moduli are Voigt's averages, an upper bound. Neighbours are counted within 1.32 times the cation's usual distance to its three nearest anions, and their means are over the cations. The mean bond length averages each kind of bond's median. The formation energy is from the elements' crystals and molecules, whose runs had their own cutoff and k-meshes, with no correction. The electrons' responses are plain r²SCAN's. The spectrum is of independent electrons on a finer mesh, with the empty bands raised by HSE06's shift. Tauc's line is fitted where α is 30,000 to 200,000 per cm, and no gap is given where it ends well below the cells' lowest transitions. The index is at 633 nm, from ε∞ in a finite field, with that spectrum's dispersion.", "check_against_measurements": {"summary": "Against measurements on dense films and bulk glasses of oxides and oxynitrides, this method's mean error, and its root-mean-square error in a change, were: density 1% low and 5% (45 cases); Young's modulus 18% low and 21% (29 cases); index 1% high and 3% (34 cases); dielectric constant κ 3% low and 37% (76 cases); Tauc gap 13% low and 23% (31 cases, and 1 with no value). Over amorphous materials of all sorts, they were 1% high and 2% for 50 bond lengths, and 1% high and 13% for 53 coordination numbers. No formation energy or thermal conductivity was compared.", "properties": {"density": {"bar": "met", "least_change_taken_as_resolved": "12%"}, "Young's modulus": {"bar": "missed, with an error in a change of 21% (23% among films), against a bar of 11% and 64% for predicting no change", "least_change_taken_as_resolved": "26%"}, "refractive index": {"bar": "missed, with an error in a change of 4.1% among films, against a bar of 3.5% and 19% for predicting no change", "least_change_taken_as_resolved": "7%"}, "dielectric constant κ": {"bar": "missed, with an error in a change of 37% (45% among films), against a bar of 15% and 90% for predicting no change", "least_change_taken_as_resolved": "57%"}, "Tauc gap": {"bar": "missed, with an error in a change of 23%, against a bar of 9% and 39% for predicting no change", "least_change_taken_as_resolved": "26%"}, "mean bond length": {"bar": "missed, with an error in a change of 2.7% among films, against a bar of 2% and 22% for predicting no change", "least_change_taken_as_resolved": "4%"}, "mean coordination number": {"bar": "missed, with an error in a change of 13% (15% among films), against a bar of 10% and 69% for predicting no change", "least_change_taken_as_resolved": "17%"}}}, "atoms_in_the_cell": {"B": 22, "Ge": 16, "O": 65}, "density_g_per_cm3": 2.831, "youngs_modulus_gpa": 27.044, "mean_coordination": 3.421, "mean_bond_length_angstrom": 1.556, "formation_energy_ev_per_atom": -2.138, "bulk_modulus_gpa": 25.448, "shear_modulus_gpa": 10.222, "failures": [], "structure_from_the_learned_potential": {"cubic_cell_side_angstrom": 11.315, "positions_angstrom": {"B": [[10.179, 2.837, 9.257], [4.624, 9.324, 10.839], [9.391, 9.345, 10.185], [8.239, 9.316, 4.894], [6.2, 7.74, 0.578], [6.461, 1.427, 10.72], [5.036, 0.166, 3.848], [6.94, 11.077, 7.713], [7.075, 5.552, 8.181], [1.64, 6.877, 5.957], [1.161, 3.374, 1.599], [9.931, 7.504, 8.684], [3.618, 7.332, 4.621], [5.727, 6.136, 3.733], [4.827, 6.317, 7.709], [10.935, 4.19, 11.15], [0.537, 7.699, 2.603], [9.346, 0.12, 4.443], [8.139, 2.324, 5.021], [1.852, 1.097, 1.733], [7.677, 10.704, 0.187], [10.429, 3.257, 4.915]], "Ge": [[4.236, 10.568, 8.385], [4.315, 0.512, 1.03], [0.56, 10.575, 3.481], [3.641, 5.115, 9.765], [0.332, 1.968, 7.048], [6.828, 9.607, 2.62], [7.393, 5.515, 1.62], [1.427, 5.913, 0.784], [6.77, 7.224, 6.129], [5.702, 1.823, 6.062], [9.991, 5.731, 3.76], [9.651, 0.148, 8.518], [2.413, 9.489, 5.78], [3.411, 2.307, 8.116], [6.713, 4.11, 10.416], [10.449, 6.608, 6.761]], "O": [[7.02, 6.684, 0.347], [0.253, 3.217, 0.581], [1.477, 10.702, 4.961], [9.458, 6.355, 5.319], [4.107, 0.915, 8.946], [5.985, 5.374, 2.633], [0.686, 5.95, 6.244], [5.112, 4.793, 10.646], [4.398, 0.67, 2.764], [0.195, 2.632, 5.44], [2.016, 1.695, 7.293], [10.042, 3.778, 10.227], [7.308, 10.857, 1.501], [11.043, 3.113, 8.224], [3.664, 6.257, 8.399], [11.196, 5.52, 0.038], [6.853, 2.785, 5.166], [4.59, 2.848, 6.928], [0.096, 6.562, 3.212], [5.135, 7.338, 6.838], [3.859, 9.545, 9.732], [1.394, 8.175, 6.327], [6.694, 6.239, 4.698], [8.383, 1.105, 4.446], [2.744, 1.164, 0.675], [10.2, 6.156, 8.471], [8.448, 9.641, 11.148], [9.52, 8.029, 9.863], [1.8, 4.553, 1.853], [4.533, 6.761, 3.811], [7.681, 4.943, 9.214], [4.621, 10.16, 0.61], [9.102, 10.321, 5.201], [7.54, 4.077, 0.65], [4.765, 0.756, 5.06], [5.471, 1.59, 0.326], [2.964, 3.587, 9.212], [8.178, 10.649, 8.072], [10.593, 4.093, 3.848], [2.639, 6.012, 10.86], [0.2, 8.908, 3.135], [1.423, 2.239, 2.326], [5.436, 8.218, 10.859], [6.804, 0.989, 7.137], [7.728, 6.441, 7.377], [1.49, 11.163, 2.144], [6.106, 8.24, 1.854], [10.764, 0.451, 7.194], [6.734, 2.451, 9.872], [9.161, 3.116, 5.452], [1.35, 7.526, 1.503], [10.24, 10.3, 9.681], [3.116, 10.305, 7.112], [9.463, 1.678, 9.352], [8.114, 8.921, 3.577], [5.893, 10.225, 7.962], [7.207, 0.273, 10.575], [10.442, 0.257, 3.651], [3.518, 8.705, 4.651], [5.877, 10.404, 3.838], [8.835, 5.925, 2.487], [10.107, 8.217, 7.493], [7.506, 8.766, 5.901], [2.751, 6.493, 5.27], [5.735, 5.306, 7.954]]}}, "structure_relaxed_by_dft": {"cubic_cell_side_angstrom": 11.269, "positions_angstrom": {"B": [[10.138, 2.838, 9.234], [4.679, 9.367, 10.911], [9.377, 9.246, 10.184], [8.264, 9.257, 4.923], [6.257, 7.677, 0.504], [6.486, 1.345, 10.707], [5.041, 0.041, 3.939], [6.861, 11.08, 7.682], [7.055, 5.437, 8.113], [1.621, 6.826, 5.826], [1.244, 3.436, 1.617], [9.927, 7.426, 8.657], [3.639, 7.417, 4.601], [5.708, 6.154, 3.681], [4.821, 6.293, 7.639], [10.956, 4.223, 11.107], [0.531, 7.754, 2.572], [9.276, 0.135, 4.421], [7.998, 2.317, 4.9], [1.911, 1.15, 1.796], [7.712, 10.601, 0.26], [10.308, 3.267, 4.802]], "Ge": [[4.155, 10.571, 8.392], [4.383, 0.508, 1.162], [0.546, 10.603, 3.51], [3.587, 5.113, 9.688], [0.244, 1.948, 6.974], [6.859, 9.498, 2.633], [7.296, 5.439, 1.561], [1.452, 5.972, 0.808], [6.806, 7.143, 6.069], [5.618, 1.801, 6.039], [9.908, 5.754, 3.676], [9.566, 0.14, 8.514], [2.315, 9.484, 5.815], [3.303, 2.349, 8.012], [6.642, 3.999, 10.338], [10.442, 6.582, 6.695]], "O": [[6.957, 6.548, 0.218], [0.385, 3.264, 0.551], [1.417, 10.749, 5.022], [9.428, 6.399, 5.248], [4.036, 0.993, 8.858], [5.88, 5.366, 2.578], [0.696, 5.869, 6.132], [5.027, 4.651, 10.567], [4.488, 0.709, 2.892], [0.069, 2.585, 5.361], [1.939, 1.676, 7.179], [10.051, 3.785, 10.206], [7.367, 10.794, 1.577], [10.93, 3.117, 8.139], [3.658, 6.28, 8.338], [11.17, 5.563, 0.068], [6.695, 2.745, 5.039], [4.482, 2.873, 6.811], [0.033, 6.588, 3.076], [5.164, 7.294, 6.763], [3.874, 9.721, 9.878], [1.265, 8.117, 6.155], [6.701, 6.159, 4.634], [8.261, 1.065, 4.412], [2.838, 1.195, 0.765], [10.222, 6.082, 8.405], [8.464, 9.517, 11.187], [9.52, 7.931, 9.848], [1.858, 4.629, 1.89], [4.608, 6.936, 3.794], [7.646, 4.79, 9.134], [4.687, 10.081, 0.821], [9.096, 10.295, 5.206], [7.433, 3.963, 0.644], [4.766, 0.519, 5.208], [5.536, 1.539, 0.393], [2.825, 3.64, 9.082], [8.085, 10.617, 8.056], [10.562, 4.135, 3.777], [2.646, 6.045, 10.81], [0.192, 8.934, 3.16], [1.478, 2.306, 2.362], [5.503, 8.272, 10.796], [6.769, 1.065, 7.138], [7.735, 6.301, 7.304], [1.53, 11.173, 2.205], [6.279, 8.095, 1.815], [10.653, 0.426, 7.16], [6.706, 2.335, 9.804], [9.002, 3.168, 5.254], [1.403, 7.598, 1.509], [10.172, 10.232, 9.655], [2.908, 10.078, 7.313], [9.448, 1.662, 9.384], [8.149, 8.842, 3.608], [5.787, 10.241, 7.879], [7.236, 0.191, 10.58], [10.364, 0.31, 3.619], [3.483, 8.784, 4.698], [5.83, 10.198, 3.843], [8.737, 5.892, 2.411], [10.068, 8.165, 7.471], [7.54, 8.698, 5.932], [2.78, 6.508, 5.184], [5.697, 5.253, 7.91]]}}, "run_times": ["melt and quench on the learned potential PET-MAD-S 1.6 (with VASP's single points, to correct its pressure), 6 runs (98 to 103 atoms): 5,451 to 23,167 s each on 4 vCPUs (AMD EPYC).", "r²SCAN+rVV10 relaxation in VASP, 6 runs (98 to 103 atoms): 316 to 10,839 s each on 16 vCPUs (AMD EPYC, Intel Xeon).", "r²SCAN response to a field in VASP, 4 runs (98 to 103 atoms): 1,157 to 2,256 s each on 16 vCPUs (AMD EPYC, Intel Xeon).", "r²SCAN+rVV10 force constants in VASP, 4 runs (98 to 103 atoms): 1,189 to 1,514 s each on 16 vCPUs (AMD EPYC, Intel Xeon).", "r²SCAN+rVV10 elastic constants in VASP, 6 runs (98 to 103 atoms): 1,864 to 4,694 s each on 16 vCPUs (AMD EPYC, Intel Xeon).", "HSE06 levels in VASP, 4 runs (98 to 103 atoms): 196 to 295 s each on 16 vCPUs (AMD EPYC).", "r²SCAN optical spectrum in VASP, 4 runs (98 to 103 atoms): 435 to 1,428 s each on 16 vCPUs (AMD EPYC, Intel Xeon).", "r²SCAN response to a field in VASP (again, by damped steps, as the Born charges had missed their sum rule), 2 runs (98 to 103 atoms): 1,356 to 3,359 s each on 16 vCPUs (AMD EPYC)."]}